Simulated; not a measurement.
{"formula": "Pb2HgO2Br2", "space_group": "C2/m", "property": "spin–orbit splittings at the band edges", "method": {"name": "r²SCAN with spin–orbit coupling", "program": "dft", "known_error": "In our tests on 11 semiconductors with no atom heavier than tellurium, r²SCAN's split-off energies were typically 5% under the measured ones (in Carrier and Wei, arXiv:cond-mat/0403409), while its gaps are usually too narrow, and its spin splittings have had only one test against measurement (Sakano et al., arXiv:1205.3005)."}, "notes": ["The bands, and so the gap, were made self-consistent with spin–orbit coupling, with no atom moved.", "The crystal has an inversion, which with time reversal keeps every level twofold, so no band's spins are split.", "Coordinates of k are in the reciprocal axes of the conventional cell.", "The remaining notes are on the crystal's structure and ground state.", "The gap in r²SCAN+rVV10 is typically 20 to 30% too narrow, by our tests.", "With spin–orbit coupling a gap in r²SCAN+rVV10 is usually too narrow, so it needn't be nearer the real one than the gap without."], "values": {"r²SCAN_gap_without_the_coupling_eV": 2.43, "r²SCAN_gap_with_the_coupling_eV": 2.22, "valence_top_at": "zone-boundary point k = (1, 0, 0)", "conduction_bottom_at": "near k = (0, 0.33, 0)", "valence_spin_splitting_meV": 0, "valence_spin_splitting_coefficient_α_eV_Å": 0, "conduction_spin_splitting_meV": 0, "conduction_spin_splitting_coefficient_α_eV_Å": 0}, "structure": {"cell": {"a": 11.871, "b": 3.97, "c": 8.17, "beta": 123.29}, "sites": [["Pb", "4i", 0.1831, 0, 0.7655], ["Hg", "2a", 0, 0, 0], ["O", "4i", 0.1917, 0, 0.0608], ["Br", "4i", 0.4278, 0, 0.6585]], "relaxed_in": "r²SCAN+rVV10", "starting_structure": "a calculated one, made by putting other elements into a structure from the Materials Project or the Crystallography Open Database and relaxing it with the learned potential PET-OMat"}, "ground_state": {"method": "r²SCAN+rVV10", "program": "dft", "energy_above_hull_meV_per_atom": 0, "magnetic_order": "none"}, "notes_on_the_results": {"notes": ["Without the coupling, neither edge is a threefold level that lies clear of the other bands, so no split-off energy is given."]}, "run_times": {"this_property": ["r²SCAN single point, 2 runs (7 atoms): 9 s (60 k-points) and 14 s (240 k-points) on 4 vCPUs (Intel Xeon).", "r²SCAN single point with band energies, 2 runs (7 atoms, 60 k-points): 7 s (bands at 53 k-points) and 18 s (bands at 115 k-points) on 4 vCPUs (Intel Xeon).", "r²SCAN+SOC single point with band energies (7 atoms, 60 k-points, with a search for the band edges over many further k-points): 7 s on 16 vCPUs (Intel Xeon).", "Together these used 5.1 vCPU-minutes."]}}